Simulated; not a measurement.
{"material": "amorphous SiO₂/largely crystalline HfO₂ with an oxide layer of 50% Ge and 50% Zr", "family": "dipole layers between amorphous silica and largely crystalline hafnia", "design": {"dopant": "Ge", "codopant": "Zr", "share": 50}, "added_cations_1e14_per_cm2": {"Ge": 3.63, "Zr": 3.63}, "method": "Learned potentials made this structure. NEP89 quenched the two films, and PET-MAD relaxed them, and then, with every mass set to 25 u, melted the middle of the stack at 5000 K, held it at 3200 K for 4.5 ps, cooled it to 1400 K in 9 ps and then to 100 K, and relaxed it. r²SCAN at 500 eV (PAW, Γ point, dipole correction) then relaxed it for up to 12 steps, towards 0.12 eV/Å. Atoms tagged 0 stayed where the potentials put them, and those tagged 2 moved as one body. The undoped stacks' and crystalline oxides' values were calculated beforehand in the DFT code, with the same PAW files. A threshold shift is the vacuum step of a blank, which is the same stack with a layer of HfO₂, less this stack's.", "check_against_measurements": "This method missed its check: for six elements, differences between mean shifts were 0.32 V off, where 0.25 was allowed and predicting no change gives 0.44. That supports a large change's direction, and not its size. The other quantities are unchecked. No measured shift was compared for Ge. No measured shift was compared for Zr.", "limits": "There is no silicon channel, gate metal or fixed charge, and the layer was put at the interface by hand. The potentials have no explicit long-range electrostatics. PET-MAD's energies favour large dipoles more than r²SCAN's do, so it probably exaggerates differences between layers. The slab's free faces can set its gap. The melt's height is fixed by an assumed volume for each oxide, which the added thickness mostly repeats.", "note": "This is one small glass. Its step scatters from glass to glass by 0.6 to 1.2 V, depending on the layer, so only the mean of many is a prediction. A state's shares are as the DFT code divides it among the atoms, and another division would give other shares.", "zero_of_the_shifts": "The blank only adds HfO₂ to HfO₂, which should shift nothing, yet its vacuum step lies 0.26 ± 0.05 V from that of the stack with no layer, for an unknown cause. So the zero of these shifts is unsure by about that much, and those from the blank were mostly more negative than the measured ones. This layer's mean shift is negative from the blank and positive from the stack with no layer, so the calculation doesn't show which way it moves a threshold.", "threshold_shift_of_all_cells_V": {"mean": -0.046, "standard_error": 0.062, "cells": 127, "mean_from_the_stack_with_no_layer": 0.218}, "r2SCAN": {"vacuum_step_hafnia_less_silica_eV": -1.463, "slab_gap_eV": 4.333, "highest_filled_state_shares": {"Si": 0.0, "O": 0.95, "Hf": 0.04, "Ge": 0.0, "Zr": 0.0}, "lowest_empty_state_shares": {"Si": 0.0, "O": 0.37, "Hf": 0.35, "Ge": 0.0, "Zr": 0.27}, "threshold_shift_V": -0.403, "largest_force_left_eV_per_angstrom": 0.324, "dopants": {"Ge": {"effective_coordination_number": 4.16, "oxygen_bond_angstrom": 1.778, "share_of_its_oxygens_on_Si": 0.53, "share_of_its_oxygens_on_Hf": 0.41}, "Zr": {"effective_coordination_number": 5.3, "oxygen_bond_angstrom": 2.082, "share_of_its_oxygens_on_Si": 0.56, "share_of_its_oxygens_on_Hf": 0.5}}, "Si_O_Si_bridges": 37, "oxygens_on_one_Si": 22, "O_O_bonds": 0}, "structure_from_the_learned_potentials": {"cell_angstrom": [10.5, 10.5, 29.0], "elements": "Si O O O O Si O Si O O O O O O O O Si O O O O Si Si O Si Si Si Si O O O O O O O O O Si O O O Si Si O O O Si O Si Si Si Si O O Si O O O O O O O Si Si O O Si Si O Si O O O O O O O Hf O O O O O O Hf Hf Hf Hf Hf Hf Hf O O Hf Hf Hf Hf Hf Hf Hf Hf Hf Hf O O O O O Hf O O O Hf O O Hf O O O O O O O O O O O O O Hf O O Hf O O O O O Hf O O O O O O O O O O O Ge O O Zr O O O O Ge Ge Ge O O Zr Zr Zr O O", "tags": "000001100110010111111111100010001000000110111110011101001001010011111110221112121112121112222121111112212212211121221112221222122211222211122112111111111111111111111111", "positions_angstrom": [[9.438, 1.567, 7.271], [3.667, 6.087, 7.431], [10.252, 8.343, 5.651], [7.912, 2.169, 7.424], [0.241, 3.894, 8.552], [9.823, 8.385, 13.384], [3.079, 2.62, 12.743], [0.986, 3.529, 7.179], [6.335, 0.138, 7.186], [2.195, 8.887, 20.273], [7.0, 0.368, 10.978], [3.45, 8.221, 8.954], [4.907, 9.695, 5.294], [1.922, 1.987, 10.446], [9.073, 8.654, 8.15], [0.03, 5.141, 14.869], [8.65, 7.435, 18.825], [2.307, 7.95, 11.716], [1.194, 5.808, 10.218], [6.124, 2.853, 11.529], [0.841, 8.969, 13.537], [6.24, 6.871, 10.675], [7.647, 10.361, 12.396], [7.521, 8.812, 18.151], [10.33, 5.062, 9.609], [6.342, 1.71, 7.541], [2.511, 9.424, 8.364], [1.383, 8.343, 5.854], [8.81, 9.203, 12.382], [2.467, 2.821, 7.301], [5.47, 8.047, 7.234], [5.261, 2.635, 6.725], [9.55, 4.632, 10.95], [9.355, 0.16, 6.491], [1.267, 4.969, 6.505], [10.402, 2.577, 6.415], [9.43, 6.233, 8.891], [3.481, 10.419, 5.706], [10.253, 1.352, 8.665], [1.637, 10.192, 9.481], [5.398, 6.483, 9.358], [2.72, 5.62, 6.184], [2.964, 1.479, 11.614], [5.21, 4.308, 13.605], [5.96, 1.9, 9.094], [2.405, 0.114, 12.304], [1.413, 5.453, 15.747], [7.583, 8.795, 5.905], [6.082, 9.27, 6.37], [5.89, 1.521, 10.642], [2.329, 9.119, 12.876], [9.036, 7.694, 9.413], [2.229, 6.995, 5.42], [8.392, 1.167, 13.017], [9.071, 9.065, 6.562], [2.196, 9.582, 5.135], [7.734, 4.127, 13.206], [1.453, 8.596, 7.46], [3.56, 4.339, 5.518], [7.63, 7.585, 10.214], [3.37, 10.364, 7.346], [10.26, 8.268, 10.324], [4.518, 7.212, 8.243], [3.714, 2.834, 6.204], [10.409, 2.996, 12.922], [6.435, 5.494, 11.483], [9.995, 1.445, 12.863], [6.338, 4.171, 12.399], [10.369, 0.816, 11.367], [0.721, 0.978, 9.955], [4.386, 1.034, 10.972], [3.457, 1.497, 5.275], [0.347, 9.841, 21.838], [3.851, 2.067, 22.046], [6.077, 7.19, 14.282], [9.436, 2.886, 16.242], [7.791, 3.989, 17.961], [7.35, 0.595, 23.427], [5.506, 0.855, 19.941], [7.346, 9.84, 21.84], [5.208, 5.916, 19.847], [2.698, 4.639, 15.235], [10.233, 0.701, 17.327], [5.598, 7.002, 23.858], [7.355, 4.837, 19.808], [3.849, 0.593, 23.425], [9.026, 2.085, 18.37], [7.179, 10.248, 19.642], [9.282, 4.949, 16.731], [2.098, 8.432, 22.323], [9.098, 3.185, 22.342], [9.096, 4.559, 23.812], [2.099, 1.745, 23.862], [4.354, 10.289, 16.3], [5.598, 8.432, 22.322], [0.488, 9.743, 19.566], [0.352, 4.656, 19.802], [2.231, 2.395, 18.239], [5.571, 2.597, 18.161], [3.834, 10.243, 19.776], [5.375, 7.497, 18.615], [7.347, 5.851, 23.437], [3.847, 5.852, 23.436], [3.405, 6.912, 18.075], [9.097, 7.0, 23.858], [5.596, 9.806, 23.789], [5.865, 3.442, 19.972], [2.096, 4.559, 23.811], [5.599, 3.183, 22.343], [5.632, 8.768, 20.256], [5.448, 3.577, 16.269], [4.311, 1.237, 14.96], [0.348, 5.851, 23.436], [3.701, 3.781, 18.258], [3.846, 4.591, 21.857], [0.349, 0.595, 23.426], [8.967, 3.433, 20.222], [2.654, 9.362, 16.326], [7.149, 1.286, 18.077], [0.347, 4.593, 21.856], [5.598, 4.56, 23.811], [7.348, 4.593, 21.856], [9.369, 5.889, 19.316], [0.348, 2.07, 22.047], [9.101, 9.804, 23.79], [2.097, 7.001, 23.856], [7.933, 5.545, 15.388], [3.848, 7.315, 22.041], [0.347, 7.314, 22.039], [9.098, 8.43, 22.323], [8.939, 7.031, 17.239], [0.328, 3.055, 18.525], [2.1, 3.184, 22.342], [9.099, 1.744, 23.864], [7.348, 7.314, 22.04], [7.35, 2.069, 22.048], [7.24, 6.773, 19.308], [6.002, 6.672, 16.845], [3.43, 5.101, 19.77], [5.601, 1.744, 23.865], [2.099, 9.806, 23.791], [2.005, 0.715, 19.338], [9.262, 8.44, 20.016], [3.843, 9.84, 21.838], [6.391, 9.849, 13.282], [4.484, 9.302, 18.166], [5.391, 7.902, 11.585], [2.147, 3.414, 20.222], [1.835, 2.2, 16.194], [6.084, 9.424, 15.923], [0.851, 7.219, 11.167], [9.115, 0.546, 19.705], [3.719, 8.836, 13.72], [7.45, 8.018, 16.003], [0.775, 8.476, 18.091], [4.06, 1.285, 17.773], [9.016, 8.218, 14.738], [1.741, 6.013, 19.952], [5.38, 8.418, 13.254], [2.176, 7.911, 17.197], [0.182, 1.628, 15.889], [10.206, 6.894, 12.605], [0.125, 0.894, 14.291], [3.714, 3.014, 14.569], [9.565, 4.73, 12.971], [6.019, 5.269, 15.376], [1.734, 7.027, 15.739], [0.775, 5.145, 17.233]]}, "structure_after_r2SCAN": {"cell_angstrom": [10.5, 10.5, 29.0], "elements": "Si O O O O Si O Si O O O O O O O O Si O O O O Si Si O Si Si Si Si O O O O O O O O O Si O O O Si Si O O O Si O Si Si Si Si O O Si O O O O O O O Si Si O O Si Si O Si O O O O O O O Hf O O O O O O Hf Hf Hf Hf Hf Hf Hf O O Hf Hf Hf Hf Hf Hf Hf Hf Hf Hf O O O O O Hf O O O Hf O O Hf O O O O O O O O O O O O O Hf O O Hf O O O O O Hf O O O O O O O O O O O Ge O O Zr O O O O Ge Ge Ge O O Zr Zr Zr O O", "tags": "000001100110010111111111100010001000000110111110011101001001010011111110221112121112121112222121111112212212211121221112221222122211222211122112111111111111111111111111", "positions_angstrom": [[9.438, 1.567, 7.271], [3.667, 6.087, 7.431], [10.252, 8.343, 5.651], [7.912, 2.169, 7.424], [0.241, 3.894, 8.552], [10.032, 8.434, 13.243], [3.14, 2.556, 12.642], [0.986, 3.529, 7.179], [6.335, 0.138, 7.186], [2.482, 8.828, 19.84], [7.143, 0.288, 10.825], [3.45, 8.221, 8.954], [4.907, 9.695, 5.294], [2.05, 1.961, 10.339], [9.073, 8.654, 8.15], [0.443, 5.064, 14.687], [9.044, 7.288, 18.513], [2.456, 7.864, 11.638], [1.238, 5.75, 10.157], [6.311, 2.737, 11.454], [1.052, 8.923, 13.476], [6.291, 6.88, 10.695], [7.816, 10.334, 12.254], [7.564, 8.748, 17.623], [10.322, 5.058, 9.612], [6.342, 1.71, 7.541], [2.511, 9.424, 8.364], [1.383, 8.343, 5.854], [9.069, 9.275, 12.229], [2.467, 2.821, 7.301], [5.47, 8.047, 7.234], [5.261, 2.635, 6.725], [9.564, 4.674, 10.985], [9.355, 0.16, 6.491], [1.267, 4.969, 6.505], [10.402, 2.577, 6.415], [9.43, 6.233, 8.891], [3.481, 10.419, 5.706], [10.253, 1.352, 8.665], [1.638, 10.182, 9.464], [5.433, 6.553, 9.365], [2.72, 5.62, 6.184], [3.066, 1.413, 11.516], [5.241, 4.263, 13.382], [5.945, 1.895, 9.069], [2.509, 0.037, 12.167], [1.793, 5.415, 15.565], [7.583, 8.795, 5.905], [6.082, 9.27, 6.37], [5.998, 1.421, 10.584], [2.512, 9.056, 12.769], [9.077, 7.7, 9.42], [2.229, 6.995, 5.42], [8.447, 1.19, 12.897], [9.071, 9.065, 6.562], [2.196, 9.582, 5.135], [7.671, 4.126, 13.244], [1.453, 8.596, 7.46], [3.56, 4.339, 5.518], [7.696, 7.618, 10.27], [3.37, 10.364, 7.346], [10.385, 8.23, 10.244], [4.518, 7.212, 8.243], [3.714, 2.834, 6.204], [10.379, 3.058, 12.929], [6.56, 5.389, 11.278], [10.033, 1.506, 12.755], [6.402, 4.114, 12.222], [10.44, 0.927, 11.28], [0.789, 1.01, 9.892], [4.508, 0.95, 10.951], [3.457, 1.497, 5.275], [0.631, 9.778, 21.432], [4.135, 2.005, 21.64], [6.533, 6.885, 13.972], [9.717, 2.795, 15.968], [8.113, 3.965, 17.591], [7.634, 0.532, 23.021], [5.784, 0.763, 19.507], [7.63, 9.778, 21.434], [5.581, 5.804, 19.44], [3.1, 4.606, 15.183], [10.605, 0.625, 17.113], [5.882, 6.939, 23.452], [7.589, 4.784, 19.414], [4.133, 0.531, 23.019], [9.293, 2.049, 18.08], [7.449, 10.128, 19.205], [9.664, 4.891, 16.473], [2.382, 8.37, 21.916], [9.382, 3.123, 21.936], [9.38, 4.497, 23.405], [2.383, 1.682, 23.456], [4.392, 10.055, 15.882], [5.882, 8.369, 21.916], [0.738, 9.747, 19.182], [0.713, 4.6, 19.416], [2.506, 2.287, 17.911], [5.807, 2.39, 17.835], [4.107, 10.118, 19.34], [5.725, 7.4, 18.185], [7.631, 5.789, 23.031], [4.131, 5.789, 23.03], [3.696, 6.847, 17.794], [9.381, 6.938, 23.451], [5.88, 9.743, 23.383], [6.147, 3.339, 19.594], [2.38, 4.497, 23.405], [5.883, 3.121, 21.937], [5.884, 8.68, 19.845], [5.768, 3.332, 15.922], [4.528, 1.093, 14.688], [0.632, 5.788, 23.029], [4.008, 3.638, 17.901], [4.13, 4.529, 21.451], [0.633, 0.532, 23.019], [9.248, 3.357, 19.828], [2.632, 9.394, 16.34], [7.467, 1.198, 17.694], [0.631, 4.53, 21.45], [5.882, 4.497, 23.405], [7.632, 4.531, 21.45], [9.694, 5.813, 19.01], [0.632, 2.007, 21.641], [9.385, 9.742, 23.384], [2.381, 6.938, 23.45], [8.487, 5.54, 15.001], [4.132, 7.252, 21.634], [0.631, 7.252, 21.633], [9.382, 8.368, 21.916], [9.226, 6.954, 16.924], [0.618, 3.002, 18.15], [2.384, 3.121, 21.936], [9.383, 1.681, 23.458], [7.632, 7.252, 21.633], [7.634, 2.007, 21.642], [7.58, 6.755, 18.965], [6.391, 6.313, 16.542], [3.782, 5.023, 19.374], [5.885, 1.681, 23.458], [2.383, 9.744, 23.384], [2.27, 0.665, 19.061], [9.433, 8.45, 19.613], [4.127, 9.777, 21.431], [6.632, 9.759, 13.147], [4.854, 9.21, 17.721], [5.458, 7.794, 11.722], [2.449, 3.349, 19.822], [2.106, 2.132, 15.843], [5.871, 8.824, 15.306], [0.978, 7.181, 11.084], [9.365, 0.478, 19.371], [3.854, 8.84, 13.702], [7.683, 7.778, 15.685], [0.865, 8.212, 17.912], [4.259, 1.11, 17.43], [9.21, 8.336, 14.588], [2.103, 5.933, 19.66], [5.615, 8.342, 13.434], [2.338, 7.8, 17.049], [0.447, 1.541, 15.632], [10.334, 6.907, 12.535], [0.259, 0.821, 14.058], [3.896, 2.898, 14.423], [9.603, 4.82, 13.02], [6.485, 4.951, 14.99], [2.06, 7.0, 15.51], [1.129, 5.156, 17.062]]}, "run_times": ["melt and quench of 2 cells with the learned potential PET-MAD, 64 runs (168 atoms): 2,109 to 6,136 s each on 4 vCPUs (AMD EPYC, Intel Xeon).", "r²SCAN relaxation, 128 runs (168 atoms): 109 to 1,569 s each on 16 vCPUs (AMD EPYC, Intel Xeon).", "HSE06 single point, 4 runs (168 atoms): 424 to 1,477 s each on 16 vCPUs (AMD EPYC, Intel Xeon)."]}